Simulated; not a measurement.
{"formula": "FeRu6Al5", "space_group": "Cmmm", "property": "magnetic moments under pressure", "method": {"name": "r²SCAN, from cells of slightly less and more volume with the shape and atoms relaxed, at 0 K", "program": "dft", "known_error": "In our tests of r²SCAN on three strongly magnetic metals, the net moment's fall with pressure was within 12% of the measured one in two of them, but three times too small in YFe₂, and in 29 crystals whose d ln m/d ln V was 1 or more, another meta-GGA found no magnetic order in half, and typically differed by a factor of two in the rest."}, "notes": ["The remaining notes are on the crystal's structure and ground state.", "r²SCAN puts the magnetic metals Cr, Fe and Co too low in energy beside many of their compounds, so one that has been made can seem unstable, most of all where that element is among its competing phases.", "r²SCAN can give a metal moments that are too large, or that the real one lacks, and can choose the wrong order."], "values": {"log_moment_slope_with_log_volume": 1.22, "hydrostatic_bulk_modulus_GPa": 224}, "structure": {"cell": {"a": 4.208, "b": 12.625, "c": 5.95}, "sites": [["Fe", "2a", 0, 0, 0], ["Ru", "4l", 0, 0.5, 0.2463], ["Ru", "8n", 0, 0.1649, 0.2498], ["Al", "2d", 0, 0, 0.5], ["Al", "4i", 0, 0.3324, 0], ["Al", "4j", 0, 0.3342, 0.5]], "relaxed_in": "r²SCAN", "starting_structure": "a guess, made by putting other elements into another crystal's structure, and relaxing or resizing it with learned potentials"}, "ground_state": {"method": "r²SCAN", "program": "dft", "energy_above_hull_meV_per_atom": 4, "magnetic_order": "antiferromagnetic"}, "notes_on_the_results": {"notes": ["With 2% less and more volume (steps of 0.02 in ln V), and the shape and atoms relaxed, in the same magnetic order, the pressure changes by +4.69 and −4.29 GPa, which is a bulk modulus of 224 GPa. Each 1% of volume changes a by 0.33%, b by 0.33% and c by 0.33%.", "The integral of the spin density's size, which is 0.33 μB per atom, changes by −2.43% when squeezed and by +2.45% when stretched, so d ln m/d ln V is 1.22."]}, "run_times": {"this_property": ["r²SCAN relaxation in a fixed cell, 6 runs (24 atoms, 288 k-points, spin-polarised): from 23 s (1 step) to 2.2 min (3 steps) on 16 vCPUs, summing to 5.8 min."]}}